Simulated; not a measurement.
{"formula": "KAgTiTe3", "space_group": "P2_1/m", "property": "spin–orbit splittings at the band edges", "method": {"name": "r²SCAN with spin–orbit coupling", "program": "dft", "known_error": "In our tests on 11 semiconductors with no atom heavier than tellurium, r²SCAN's split-off energies were typically 5% under the measured ones (in Carrier and Wei, arXiv:cond-mat/0403409), while its gaps are usually too narrow, and its spin splittings have had only one test against measurement (Sakano et al., arXiv:1205.3005)."}, "notes": ["The bands, and so the gap, were made self-consistent with spin–orbit coupling, with no atom moved.", "The remaining notes are on the crystal's structure and ground state.", "r²SCAN+rVV10 puts Cu's and Ag's filled d levels too high, so such a compound's gap is typically 0.6 to 1.1 eV too narrow, and can close."], "values": {"r²SCAN_gap_without_the_coupling_eV": 0.09, "r²SCAN_gap_with_the_coupling_eV": 0.0}, "structure": {"cell": {"a": 8.59, "b": 4.081, "c": 10.514, "beta": 110.42}, "sites": [["K", "2e", 0.2547, 0.25, 0.2872], ["Ag", "2e", 0.0685, 0.25, 0.6021], ["Ti", "2e", 0.6981, 0.25, 0.1669], ["Te", "2e", 0.0957, 0.25, 0.8695], ["Te", "2e", 0.5464, 0.25, 0.8778], ["Te", "2e", 0.7209, 0.25, 0.4314]], "relaxed_in": "r²SCAN+rVV10", "starting_structure": "a calculated one, made by putting other elements into a structure from the Materials Project or the Crystallography Open Database and relaxing it with the learned potential PET-OMat"}, "ground_state": {"method": "r²SCAN+rVV10", "program": "dft", "energy_above_hull_meV_per_atom": 7, "magnetic_order": "none"}, "notes_on_the_results": {"notes": ["With the coupling any gap is under 0.05 eV in this functional, so there are no band edges to tell of.", "HSE06 with the coupling keeps a gap, of 0.33 eV.", "The remaining notes are on the crystal's structure and ground state.", "Spin–orbit coupling takes the ground state's density of states at the Fermi level from 0.00 to 0.05 per eV per atom."]}, "run_times": {"this_property": ["r²SCAN single point, 2 runs (12 atoms): 9 s (30 k-points) and 26 s (120 k-points) on 4 vCPUs.", "r²SCAN single point with band energies, 2 runs (12 atoms, 60 k-points): 9 s (bands at 45 k-points) and 12 s (bands at 120 k-points) on 16 vCPUs (AMD EPYC).", "r²SCAN single point with band energies, 2 runs (12 atoms, 60 k-points): 24 s (bands at 10 k-points) and 25 s (bands at 20 k-points) on 4 vCPUs (Intel Xeon).", "r²SCAN+SOC single point with band energies (12 atoms, 48 k-points, with a search for the band edges over many further k-points): 23 s on 16 vCPUs (Intel Xeon).", "Together these used 17 vCPU-minutes."]}}